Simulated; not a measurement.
{"formula": "TaNb4Si3", "space_group": "I4/mcm", "property": "Bader charges", "method": {"name": "r²SCAN, with Bader's analysis of the density", "program": "our DFT code", "known_error": "In our tests on over 100 crystals, our DFT code's and VASP's mean charges of an element differed by 0.01 e in the median, and by about 0.3 e at most, in perchlorates, where our DFT code's match a calculation with all the electrons."}, "notes": ["Sites are numbered by element in the order of the structure's list, and are given only where an element's atoms differ by 0.05 e or more.", "A Bader charge is not an oxidation state: in a salt it's usually smaller, and in an alloy it also counts how the atoms share the space.", "Our own script averages the atoms' charges, and gives any maximum of the density on a bond between two like atoms of a non-metal or metalloid to those atoms.", "Electrons between the atoms, as in an electride, count as an atom's unless the density has a maximum there.", "The values leave out spin–orbit coupling."], "structure": {"cell": {"a": 10.019, "c": 5.095}, "sites": [["Ta", "4b", 0, 0.5, 0.25], ["Nb", "16k", 0.076, 0.2197, 0], ["Si", "4a", 0, 0, 0.25], ["Si", "8h", 0.1639, 0.6639, 0]], "relaxed_in": "r²SCAN", "starting_structure": "a calculated one from the Alexandria database"}, "values": {"mean_charges_e": {"Ta": 0.57, "Nb": 0.79, "Si": -1.24}, "charges_of_unlike_sites_e": {"Si1": -1.14, "Si2": -1.3}, "mean_basin_volumes_Å3": {"Ta": 15.2, "Nb": 15.0, "Si": 17.6}}, "ground_state": {"method": "r²SCAN", "program": "our DFT code", "energy_above_hull_meV_per_atom": 53, "magnetic_order": "none"}, "notes_on_the_results": {"notes": ["The remaining notes are on the crystal's structure and ground state.", "The crystal lies 53 meV per atom above another structure of this formula, one from our own calculations in space group I4/mcm too but with its atoms arranged differently."]}, "run_times": {"this_property": ["Our DFT code, r²SCAN single point with Bader charges (16 atoms, 360 k-points): 35 s on 4 vCPUs (AMD EPYC)."]}}